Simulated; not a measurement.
{"formula": "AuAlTe2", "space_group": "P4_2/m", "property": "band gap", "method": {"name": "HSE06, without phonons or spin–orbit coupling, but for the values that name the coupling", "program": "dft", "known_error": "In our tests on 150 semiconductors to which it gave 1 to 4 eV, HSE06 missed the measured gap by 0.3 eV on average, and was up to about 1 eV too narrow in ionic ones."}, "notes": ["HSE06's band edges were sought on its k-mesh, at points where the ground state's bands lie at or near their edges, and where its own levels pointed to a narrower gap. So a place that symmetry doesn't fix is usually taken from those bands, and is only rough.", "The change that spin–orbit coupling makes to the gap is from HSE06 made self-consistent with it.", "In our tests on 16 gaps under 4 eV, HSE06 with the coupling was 0.2 eV narrower than measured on average, and it can be 1 eV narrower in an ionic crystal.", "Coordinates of k are in the reciprocal axes of the conventional cell."], "values": {"band_gap_eV": 2.43, "gap_type": "indirect", "valence_top_at": "R", "conduction_bottom_at": "Γ", "least_direct_gap_eV": 2.89, "least_direct_gap_at": "near k = (0.07, 0.16, 0.24)", "band_gap_with_spin_orbit_eV": 2.37, "least_direct_gap_with_spin_orbit_eV": 2.72}, "structure": {"cell": {"a": 6.32, "c": 6.654}, "sites": [["Au", "2c", 0, 0.5, 0], ["Al", "2e", 0, 0, 0.25], ["Te", "4j", 0.2675, 0.19, 0]], "relaxed_in": "r²SCAN+rVV10", "starting_structure": "a calculated one from the Alexandria database"}, "ground_state": {"method": "r²SCAN+rVV10", "program": "dft", "energy_above_hull_meV_per_atom": 64, "band_gap_eV": 2.01, "band_gap_with_spin_orbit_eV": 1.94, "magnetic_order": "none"}, "notes_on_the_results": {"notes": ["The remaining notes are on the crystal's structure and ground state.", "Another structure of this formula, one from OQMD in space group Ibam, lies 56 meV per atom below the crystal."]}, "run_times": {"this_property": ["HSE06 single point with band energies, 2 runs (8 atoms): 13 s (32 k-points, bands at 1 k-point) and 13 s (3×3×3 k-mesh, bands at 2 k-points) on 16 vCPUs (AMD EPYC).", "HSE06+SOC single point with band energies (8 atoms, 3×3×3 k-mesh, bands at 2 k-points): 71 s on 16 vCPUs (AMD EPYC).", "Together these used 26 vCPU-minutes."]}}